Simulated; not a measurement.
{"formula": "Ti4Bi2N", "space_group": "I4/mmm", "property": "Bader charges", "method": {"name": "r²SCAN, with Bader's analysis of the density", "program": "our DFT code", "known_error": "In our tests on over 100 crystals, our DFT code's and VASP's mean charges of an element differed by 0.01 e in the median, and by about 0.3 e at most, in perchlorates, where our DFT code's match a calculation with all the electrons."}, "notes": ["A Bader charge is not an oxidation state: in a salt it's usually smaller, and in an alloy it also counts how the atoms share the space.", "Our own script averages the atoms' charges, and gives any maximum of the density on a bond between two like atoms of a non-metal or metalloid to those atoms.", "Electrons between the atoms, as in an electride, count as an atom's unless the density has a maximum there.", "The values leave out spin–orbit coupling.", "The remaining notes are on the crystal's structure and ground state.", "r²SCAN can give a metal moments that are too large, or that the real one lacks, and can choose the wrong order."], "structure": {"cell": {"a": 4.255, "c": 14.291}, "sites": [["Ti", "4c", 0, 0.5, 0], ["Ti", "4e", 0, 0, 0.1389], ["Bi", "4e", 0, 0, 0.3502], ["N", "2a", 0, 0, 0]], "relaxed_in": "r²SCAN", "starting_structure": "a calculated one from the Alexandria database"}, "values": {"mean_charges_e": {"Ti": 1.18, "Bi": -1.37, "N": -1.98}, "mean_basin_volumes_Å3": {"Ti": 12.1, "Bi": 34.8, "N": 11.4}}, "ground_state": {"method": "r²SCAN", "program": "our DFT code", "energy_above_hull_meV_per_atom": 68, "magnetic_order": "antiferromagnetic"}, "run_times": {"this_property": ["Our DFT code, r²SCAN single point with Bader charges (14 atoms, 392 k-points, spin-polarised): 36 s on 16 vCPUs (AMD EPYC)."]}}